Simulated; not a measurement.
{"formula": "SnMoO2", "space_group": "P2/c", "property": "magnetic ground state among collinear orders", "method": {"name": "r²SCAN+U+rVV10 (U = 2.7 eV on Mo)", "program": "our DFT code", "known_error": "On oxides and halides with a U in our tests, it told rightly whether a magnet has a net moment or is an antiferromagnet in 158 of 184, missed measured ordered moments by 0.3 μB on average, and gave an order to 10 of 11 that really have none. Its competing phases and elements may have used one too. Put on one zero, their energies agreed within 0.13 meV per atom in nine of ten, but about one magnetic run in fifty ended in another state."}, "notes": ["The moments are spins alone, and a site's is that within a sphere whose radius is about 0.4 of its atom's shortest bond. That holds only a third to three quarters of a 4d or 5d ion's spin.", "The values with spin–orbit coupling rest on a further run, with no atom moved and the spins started along c. All the others leave it out.", "In r²SCAN+U, our DFT code puts Mo₂O₃, of which our lists have no measured sample, 0.2 eV per Mo below a mixture of Mo and MoO₂, while VASP, whose U acts on differently defined d orbitals, puts it 0.1 above. So the energy of a reaction in which trivalent Mo changes its valence is unsure by a few tenths of an eV per Mo, which can bear on the energy above the hull."], "caution": "Some of these results are doubtful; see the notes after them.", "structure": {"cell": {"a": 6.972, "b": 3.18, "c": 5.63, "beta": 106.07}, "sites": [["Sn", "2e", 0, 0.2299, 0.25], ["Mo", "2f", 0.5, 0.7373, 0.25], ["O", "4g", 0.3407, 0.2366, 0.3658]], "relaxed_in": "r²SCAN+U+rVV10 (U = 2.7 eV on Mo)", "starting_structure": "a calculated one from the Alexandria database"}, "values": {"magnetic_order": "antiferromagnetic", "kind_of_order_is_decided_in_this_method": true, "net_moment_μB_per_formula_unit": 0.0, "site_moments_μB": {"Mo": [1.75, -1.75]}, "with_spin_orbit": {"sizes_of_spin_moments_μB": {"Mo": 1.75}}, "without_it_on_the_same_k_points": {"sizes_of_spin_moments_μB": {"Mo": 1.75}}}, "ground_state": {"method": "r²SCAN+U+rVV10", "program": "our DFT code", "energy_above_hull_meV_per_atom": 67}, "notes_on_the_results": {"notes": ["By their coarse meshes of k-points, the list's energies can be several meV off.", "The runs in the list of orders had another structure, spin state or filling of the orbitals than the ground state, so their energies don't measure the coupling of its spins.", "The crystal's relaxation began in space group P3m1 with 4 atoms in the primitive cell, and didn't keep that symmetry.", "Spins are opposed in all of the Mo–Mo pairs at 3.19 Å and in none at 3.27 Å. The spins form (010) layers 1.5 to 1.7 Å apart, two up and two down.", "This is the lowest state found from 20 collinear starts. The list's distances and energies, per Mo, are from rougher runs with fewer k-points, on one structure from earlier in the search, far from the final one. With the two compared states relaxed and with the full k-points, this state lies 64 meV per Mo below parallel spins. The order that is lowest in the list ends 2.5 meV per Mo above this one. The list leaves out further states, from −75 up.", "Parallel spins gain 249 meV per Mo by a distortion that changes the crystal's symmetry, to which an opposed order led, and the comparison allows for that.", "The electrons with a U may settle in several states, and this is the lowest that a search found in this cell.", "The crystal comes out as a metal with its U, which suits insulators: a U favours moments, and an order of charges or orbitals that would open a gap can be missed.", "A U works against bonds between atoms of Mo or W, and favours moments in their place: in our tests with r²SCAN, it removed the pairs of MoO₂'s measured structure, and took the real La₂Mo₂O₇ from 9 to 67 meV per atom above the hull. Here such atoms have moments and lie near enough to bond, so those moments, the structure and any gap may be false, and the crystal may seem more stable than it is."]}}